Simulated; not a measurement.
{"material": "amorphous SiO₂/largely crystalline HfO₂ with an oxide layer of 75% Al and 25% Ac", "family": "dipole layers between amorphous silica and largely crystalline hafnia", "design": {"dopant": "Ac", "codopant": "Al", "share": 75}, "added_cations_1e14_per_cm2": {"Ac": 1.81, "Al": 5.44}, "method": "Learned potentials made this structure. NEP89 quenched the two films, and PET-MAD relaxed them, and then, with every mass set to 25 u, melted the middle of the stack at 5000 K, held it at 3200 K for 4.5 ps, cooled it to 1400 K in 9 ps and then to 100 K, and relaxed it. r²SCAN at 500 eV (PAW, Γ point, dipole correction) then relaxed it for up to 12 steps, towards 0.12 eV/Å. Atoms tagged 0 stayed where the potentials put them, and those tagged 2 moved as one body. The undoped stacks' and crystalline oxides' values were calculated beforehand in the DFT code, with the same PAW files. A threshold shift is the vacuum step of a blank, which is the same stack with a layer of HfO₂, less this stack's.", "check_against_measurements": "This method missed its check: for six elements, differences between mean shifts were 0.32 V off, where 0.25 was allowed and predicting no change gives 0.44. That supports a large change's direction, and not its size. The other quantities are unchecked. No measured shift was compared for Ac. Measured with Al alone, in other stacks: +40 mV for each 10¹⁴/cm² (Suarez-Segovia et al., IEEE Electron Device Letters), and +0.12 V for 0.56 nm of its oxide (Zheng et al., IEEE Transactions on Electron Devices, 2022).", "limits": "There is no silicon channel, gate metal or fixed charge, and the layer was put at the interface by hand. The potentials have no explicit long-range electrostatics. PET-MAD's energies favour large dipoles more than r²SCAN's do, so it probably exaggerates differences between layers. The slab's free faces can set its gap. The melt's height is fixed by an assumed volume for each oxide, which the added thickness mostly repeats.", "note": "This is one small glass. Its step scatters from glass to glass by 0.6 to 1.2 V, depending on the layer, so only the mean of many is a prediction. A state's shares are as the DFT code divides it among the atoms, and another division would give other shares.", "zero_of_the_shifts": "The blank only adds HfO₂ to HfO₂, which should shift nothing, yet its vacuum step lies 0.26 ± 0.05 V from that of the stack with no layer, for an unknown cause. So the zero of these shifts is unsure by about that much, and those from the blank were mostly more negative than the measured ones. This layer's mean shift is negative from the blank and positive from the stack with no layer, so the calculation doesn't show which way it moves a threshold.", "threshold_shift_of_all_cells_V": {"mean": -0.082, "standard_error": 0.082, "cells": 128, "mean_from_the_stack_with_no_layer": 0.183}, "r2SCAN": {"vacuum_step_hafnia_less_silica_eV": -0.894, "slab_gap_eV": 3.901, "highest_filled_state_shares": {"O": 0.94, "Si": 0.0, "Hf": 0.04, "Ac": 0.03, "Al": 0.0}, "lowest_empty_state_shares": {"O": 0.4, "Si": 0.0, "Hf": 0.59, "Ac": 0.01, "Al": 0.0}, "threshold_shift_V": -0.082, "largest_force_left_eV_per_angstrom": 0.724, "dopants": {"Ac": {"effective_coordination_number": 5.02, "oxygen_bond_angstrom": 2.488, "share_of_its_oxygens_on_Si": 0.22, "share_of_its_oxygens_on_Hf": 0.67}, "Al": {"effective_coordination_number": 3.86, "oxygen_bond_angstrom": 1.773, "share_of_its_oxygens_on_Si": 0.37, "share_of_its_oxygens_on_Hf": 0.53}}, "Si_O_Si_bridges": 44, "oxygens_on_one_Si": 8, "O_O_bonds": 0}, "structure_from_the_learned_potentials": {"cell_angstrom": [10.5, 10.5, 29.0], "elements": "O O O O O O Si O Si Si Si O O O O O Si Si Si O O O O O O Si Si Si O O O Si O O O O Si O O O O Si O O O O Si Si O O Si Si O O Si O O O O O Si Si Si Si O O O Si O O O Si O O Hf O O Hf O Hf O O O Hf O Hf O O O O Hf O Hf Hf Hf Hf O O O O O O Hf O O O Hf O Hf O O O O Hf O O Hf Hf O O O Hf O O Hf O Hf O O O Hf Hf O O O Hf Hf O O O O Hf O O Ac Al O O O O Al O Al O O O O O Al O Al Al Ac O", "tags": "10111001101101000101001001100010000101111001000010001111001111100101010121112212222122111221211121121122211112112222121221122112211122122111222111111111111111111111", "positions_angstrom": [[7.718, 2.653, 9.768], [5.072, 6.774, 6.492], [4.428, 6.845, 10.024], [8.063, 4.318, 11.756], [0.859, 6.202, 13.642], [7.881, 7.636, 6.155], [1.552, 8.604, 6.498], [6.05, 8.467, 10.854], [3.203, 5.772, 9.705], [4.148, 9.952, 6.33], [8.171, 0.388, 11.687], [5.78, 7.982, 13.566], [2.979, 3.093, 6.4], [3.504, 2.043, 12.003], [3.766, 5.393, 8.222], [9.77, 1.144, 8.587], [4.413, 2.364, 6.631], [5.924, 9.079, 12.318], [8.202, 1.289, 8.991], [3.337, 4.476, 10.689], [1.189, 4.68, 7.981], [5.832, 3.13, 6.323], [1.983, 10.474, 12.261], [2.469, 7.542, 7.362], [9.342, 5.638, 5.434], [1.862, 6.177, 14.868], [3.475, 0.459, 11.778], [9.357, 4.074, 5.881], [6.7, 7.83, 8.347], [0.802, 9.751, 7.361], [1.619, 6.274, 9.73], [0.252, 5.694, 8.842], [4.373, 0.968, 5.783], [9.897, 6.681, 7.842], [2.63, 5.498, 5.899], [7.045, 6.079, 10.155], [3.447, 0.871, 8.784], [7.527, 1.782, 12.19], [0.668, 9.878, 10.021], [5.632, 3.438, 11.389], [8.882, 6.781, 11.913], [7.42, 2.819, 6.603], [1.883, 1.278, 8.601], [3.678, 4.12, 13.262], [0.444, 3.66, 5.793], [4.423, 2.023, 8.219], [1.805, 4.212, 6.524], [0.62, 0.262, 8.6], [7.364, 9.773, 12.504], [3.784, 10.035, 7.923], [9.432, 7.019, 6.302], [6.34, 7.835, 6.769], [4.632, 10.066, 12.492], [9.66, 5.209, 9.911], [6.013, 7.273, 9.775], [1.259, 2.823, 14.013], [8.34, 2.939, 5.195], [7.462, 1.465, 7.536], [3.454, 2.121, 15.16], [3.763, 0.294, 10.229], [4.077, 3.552, 11.791], [8.43, 5.642, 10.903], [2.761, 3.324, 14.375], [3.541, 6.37, 6.947], [8.438, 3.956, 7.279], [7.888, 0.13, 10.079], [2.795, 9.296, 5.625], [7.205, 3.063, 11.261], [5.598, 9.187, 6.205], [0.249, 8.663, 12.622], [0.24, 7.899, 5.758], [0.522, 9.914, 11.652], [7.934, 3.172, 21.787], [1.747, 0.554, 17.465], [2.847, 6.72, 19.641], [1.832, 8.3, 18.797], [7.933, 10.173, 21.788], [4.095, 1.419, 22.284], [4.215, 9.782, 18.087], [1.43, 6.668, 23.379], [7.977, 1.421, 23.744], [10.462, 6.67, 21.986], [10.461, 3.169, 21.988], [0.138, 1.617, 18.411], [2.724, 4.918, 23.756], [1.43, 3.168, 23.38], [4.078, 6.673, 18.013], [3.943, 8.421, 20.196], [9.175, 1.516, 20.12], [7.977, 4.92, 23.742], [6.684, 3.167, 23.374], [3.004, 7.304, 14.837], [9.347, 4.919, 22.272], [3.232, 3.19, 19.733], [5.329, 4.967, 17.802], [7.745, 10.258, 19.591], [0.284, 1.418, 23.8], [0.866, 6.194, 16.222], [6.608, 1.279, 19.495], [5.538, 1.417, 23.805], [0.568, 2.954, 16.728], [1.376, 5.62, 18.934], [1.43, 10.167, 23.38], [0.283, 4.919, 23.802], [2.684, 6.672, 21.798], [6.664, 6.355, 18.381], [8.396, 0.079, 16.154], [1.368, 3.026, 19.155], [7.723, 3.022, 19.653], [10.46, 10.168, 21.989], [3.506, 3.781, 17.754], [3.788, 1.34, 20.058], [5.208, 10.168, 21.992], [6.684, 6.667, 23.373], [2.725, 1.421, 23.757], [5.537, 8.417, 23.805], [5.553, 8.269, 18.161], [9.347, 1.418, 22.272], [9.984, 0.992, 15.282], [2.682, 3.173, 21.797], [7.935, 6.672, 21.787], [8.168, 6.759, 19.597], [6.757, 8.451, 19.781], [2.725, 8.42, 23.754], [4.097, 8.418, 22.283], [9.32, 7.156, 17.896], [1.618, 4.474, 17.38], [5.537, 4.918, 23.805], [7.976, 8.42, 23.742], [0.811, 0.028, 19.604], [2.794, 10.068, 19.516], [0.02, 8.905, 18.452], [0.283, 8.417, 23.802], [5.208, 3.168, 21.992], [9.245, 0.006, 18.062], [6.684, 10.167, 23.374], [9.348, 8.418, 22.272], [5.88, 3.7, 19.159], [8.738, 4.896, 20.074], [9.329, 8.477, 20.087], [5.209, 6.667, 21.991], [4.095, 4.918, 22.284], [2.682, 10.174, 21.798], [3.895, 5.018, 20.21], [1.738, 10.383, 15.202], [9.98, 7.165, 13.16], [6.304, 4.129, 16.364], [10.473, 8.846, 16.33], [4.103, 9.8, 15.334], [2.516, 4.704, 15.348], [7.811, 3.233, 16.253], [8.635, 2.843, 17.858], [7.168, 7.742, 14.834], [9.769, 0.43, 11.944], [7.713, 9.333, 14.954], [7.16, 1.59, 15.91], [6.876, 9.768, 17.576], [5.833, 7.532, 16.039], [4.524, 8.169, 14.975], [8.978, 3.729, 15.102], [9.872, 7.179, 16.218], [10.352, 2.724, 15.074], [4.975, 1.148, 16.79], [8.865, 7.024, 14.731]]}, "structure_after_r2SCAN": {"cell_angstrom": [10.5, 10.5, 29.0], "elements": "O O O O O O Si O Si Si Si O O O O O Si Si Si O O O O O O Si Si Si O O O Si O O O O Si O O O O Si O O O O Si Si O O Si Si O O Si O O O O O Si Si Si Si O O O Si O O O Si O O Hf O O Hf O Hf O O O Hf O Hf O O O O Hf O Hf Hf Hf Hf O O O O O O Hf O O O Hf O Hf O O O O Hf O O Hf Hf O O O Hf O O Hf O Hf O O O Hf Hf O O O Hf Hf O O O O Hf O O Ac Al O O O O Al O Al O O O O O Al O Al Al Ac O", "tags": "10111001101101000101001001100010000101111001000010001111001111100101010121112212222122111221211121121122211112112222121221122112211122122111222111111111111111111111", "positions_angstrom": [[7.79, 2.679, 9.748], [5.072, 6.774, 6.492], [4.498, 6.845, 10.013], [8.12, 4.343, 11.772], [1.18, 6.792, 13.754], [7.881, 7.636, 6.155], [1.552, 8.604, 6.498], [6.03, 8.514, 10.97], [3.23, 5.808, 9.703], [4.148, 9.952, 6.33], [8.259, 0.492, 11.669], [6.03, 8.431, 13.832], [2.979, 3.093, 6.4], [3.637, 2.19, 12.117], [3.766, 5.393, 8.222], [9.77, 1.144, 8.587], [4.413, 2.364, 6.631], [6.05, 9.238, 12.394], [8.202, 1.289, 8.991], [3.345, 4.502, 10.667], [1.189, 4.68, 7.981], [5.832, 3.13, 6.323], [2.055, 10.67, 12.199], [2.469, 7.542, 7.362], [9.342, 5.638, 5.434], [2.212, 6.881, 14.947], [3.586, 0.619, 11.789], [9.357, 4.074, 5.881], [6.7, 7.83, 8.347], [0.802, 9.751, 7.361], [1.645, 6.301, 9.696], [0.252, 5.694, 8.842], [4.373, 0.968, 5.783], [9.897, 6.681, 7.842], [2.63, 5.498, 5.899], [7.188, 6.259, 10.302], [3.447, 0.871, 8.784], [7.508, 1.832, 12.162], [0.718, 9.906, 10.004], [5.7, 3.529, 11.244], [9.087, 6.732, 12.136], [7.42, 2.819, 6.603], [1.883, 1.278, 8.601], [4.013, 4.454, 13.179], [0.444, 3.66, 5.793], [4.423, 2.023, 8.219], [1.805, 4.212, 6.524], [0.62, 0.262, 8.6], [7.562, 9.814, 12.494], [3.784, 10.035, 7.923], [9.432, 7.019, 6.302], [6.34, 7.835, 6.769], [4.75, 10.24, 12.507], [9.697, 5.272, 9.962], [6.072, 7.339, 9.849], [1.558, 3.57, 14.003], [8.34, 2.939, 5.195], [7.462, 1.465, 7.536], [3.652, 2.826, 15.303], [3.845, 0.42, 10.243], [4.194, 3.688, 11.771], [8.547, 5.721, 11.045], [3.053, 4.004, 14.417], [3.541, 6.37, 6.947], [8.438, 3.956, 7.279], [7.886, 0.149, 10.086], [2.795, 9.296, 5.625], [7.259, 3.123, 11.221], [5.598, 9.187, 6.205], [0.197, 8.905, 12.544], [0.24, 7.899, 5.758], [0.581, 10.107, 11.614], [8.662, 4.146, 21.887], [1.644, 1.058, 17.324], [3.388, 7.616, 19.754], [2.322, 9.236, 19.195], [8.662, 11.148, 21.888], [4.823, 2.393, 22.384], [4.608, 10.74, 18.229], [2.158, 7.642, 23.48], [8.706, 2.395, 23.845], [11.19, 7.644, 22.086], [11.189, 4.144, 22.088], [0.628, 2.534, 18.471], [3.453, 5.892, 23.856], [2.158, 4.142, 23.48], [4.582, 7.645, 18.138], [4.665, 9.312, 20.285], [9.856, 2.527, 20.191], [8.705, 5.894, 23.843], [7.413, 4.141, 23.474], [3.323, 8.035, 14.938], [10.076, 5.893, 22.372], [3.949, 4.14, 19.786], [5.918, 5.991, 17.905], [8.373, 11.203, 19.743], [1.012, 2.392, 23.9], [1.272, 6.892, 16.325], [7.274, 2.252, 19.94], [6.266, 2.391, 23.906], [1.053, 3.787, 16.762], [2.031, 6.418, 19.015], [2.159, 11.141, 23.48], [1.011, 5.894, 23.902], [3.412, 7.646, 21.898], [7.184, 7.353, 18.639], [8.728, 0.982, 16.244], [2.111, 3.816, 19.085], [8.297, 4.003, 19.772], [11.188, 11.142, 22.089], [4.148, 4.727, 17.777], [4.434, 2.288, 20.17], [5.936, 11.142, 22.093], [7.412, 7.641, 23.473], [3.453, 2.396, 23.857], [6.265, 9.391, 23.905], [6.034, 9.255, 18.444], [10.076, 2.393, 22.372], [10.274, 1.844, 15.292], [3.411, 4.147, 21.897], [8.663, 7.646, 21.887], [8.809, 7.777, 19.706], [7.385, 9.439, 19.962], [3.453, 9.395, 23.854], [4.825, 9.392, 22.383], [9.86, 8.145, 17.979], [2.197, 5.245, 17.461], [6.265, 5.892, 23.905], [8.705, 9.394, 23.842], [1.506, 1.107, 19.689], [3.394, 10.978, 19.804], [0.693, 9.97, 18.328], [1.011, 9.391, 23.902], [5.936, 4.142, 22.093], [9.699, 0.926, 18.119], [7.413, 11.141, 23.474], [10.076, 9.392, 22.372], [6.441, 4.581, 19.17], [9.362, 5.887, 20.166], [9.994, 9.517, 20.148], [5.937, 7.641, 22.091], [4.823, 5.892, 22.384], [3.411, 11.148, 21.898], [4.571, 5.977, 20.306], [2.034, 11.166, 15.054], [10.119, 7.443, 13.296], [6.9, 5.269, 16.429], [11.0, 9.565, 16.241], [4.422, 10.548, 15.448], [2.963, 5.43, 15.316], [8.269, 4.192, 16.348], [9.115, 3.786, 17.939], [7.51, 8.536, 15.024], [9.858, 0.689, 11.821], [8.033, 10.157, 15.088], [7.569, 2.558, 16.024], [7.268, 10.791, 17.757], [6.23, 8.43, 16.301], [4.835, 8.89, 15.238], [9.431, 4.64, 15.175], [10.308, 7.955, 16.3], [10.725, 3.549, 15.156], [5.343, 1.977, 16.782], [9.164, 7.727, 14.899]]}, "run_times": ["melt and quench of 2 cells with the learned potential PET-MAD, 64 runs (164 atoms): 2,962 to 7,570 s each on 4 vCPUs (AMD EPYC).", "r²SCAN relaxation, 128 runs (164 atoms): 256 to 1,338 s each on 16 vCPUs (AMD EPYC, Intel Xeon).", "HSE06 single point, 4 runs (164 atoms): 573 to 1,251 s each on 16 vCPUs (AMD EPYC, Intel Xeon)."]}